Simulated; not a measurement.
{"material": "amorphous Al₀.₇Mg₀.₃O₁.₃₅ on GaSb", "family": "amorphous insulators on silicon, germanium and other cubic channels", "design": {"channel": "GaSb", "host": "Al", "guest": "Mg", "share": 0.3, "nitrogen": 0}, "what": "one periodic stack of amorphous Al₀.₇Mg₀.₃O₁.₃₅ and GaSb(001), with two interfaces", "formula": "Al56Ga48Mg24O120Sb40", "method": "A stack is periodic, with two abrupt interfaces on GaSb(001), and has no native oxide, interlayer, hydrogen or fixed charge. Both of the channel's faces end in Ga. The insulator has just enough extra anions to take the electrons of the faces' cut bonds. The insulator was melted and quenched between the faces by the learned potential PET-MAD, with every mass set to 25 u, under restraints that keep the channel whole, its back bonds free of anions, the anions apart and the film unpolarised. Then r²SCAN relaxed it for up to about eight steps at one k-point, with the channel's inner planes held, and lined up the two sides by the potentials at their atoms. The insulator's edges are medians over 6 cells of the glass alone, which PET-MAD quenched and r²SCAN relaxed. They are from PBE0 with 1/ε∞ of exact exchange, in one snapshot of PET-MAD's zero-point and 300 K vibrations. The channel's edges are HSE06's at r²SCAN's lattice, with the valence edge raised as spin–orbit coupling raises r²SCAN's. The code is our DFT code, but for the channel's lattice and spin–orbit shift and the glass's ε∞, which are VASP's.", "check_against_measurements": {"summary": "This method failed its check, against internal photoemission from one group on 12 channels and photoemission from seven groups on silicon. Between channels, a change in the insulator's conduction edge over the channel's valence edge was 0.68 eV off (root mean square), where 0.5 was allowed and predicting no change gives 0.70. A change of insulator was 0.69 eV off for electrons, against 0.64, and 0.87 for holes, against 0.92. Without silica, both were about twice as far off as predicting no change. Against internal photoemission, the conduction edges of insulators other than silica lay 0.5 eV too low on silicon, on average, and 0.5 eV too high on germanium. Barriers for holes were 0.7 eV too high on average, and Al₂O₃'s and HfO₂'s on silicon 0.9 to 2.3 eV too high. Nine of the alloy channels weren't compared, SiGe among them. The channel's gap, which the barrier for electrons subtracts, is unchecked, as are the density, the permittivity and the bonds.", "properties": {}}, "caveats": ["The potential feels no long-range field, and it sets where the ions near the interface end up, and so the interface's dipole. Melting eight pairs again in r²SCAN moved their mean barriers by up to 0.7 eV, and the standard errors leave that out.", "A stack has a gap if r²SCAN gives it over 0.3 eV at its one k-point. The others are averaged in, and the mean is unsound if they are the majority.", "By our own rule, a cell is partly crystallised if its cations' strongest Bragg peak is over half a perfect crystal's. Glassy ones have 0.15 to 0.4 of it, and some lie between.", "The hybrid's gaps of these glasses can miss those of real films by about 2 eV either way. Silica's is 9.9 eV against a measured 8.9 (Afanas'ev and Stesmans, 2000)."], "against_photoemission": "This very pair wasn't compared. In the check's Al₂O₃ on GaSb, the insulator's conduction edge over the channel's valence edge is within 0.1 eV of one group's measured value, and the barrier for holes is 1.14 eV above what follows from that group's gap of the insulator. This design may miss by another amount.", "this_stack": {"electron_barrier_ev": 2.402, "hole_barrier_ev": 4.038, "r2scan_gap_at_one_k_point_ev": 1.148}, "mean_of_all_stacks": {"electron_barrier_ev": 2.167, "hole_barrier_ev": 4.273, "percent_with_a_gap": 100.0}, "partly_crystallised": false, "strongest_bragg_peak_of_the_cations": 0.133, "mean_atom_of_the_channel_faces": {"bonds_to_insulator_anions": 2.062, "bonds_to_insulator_cations": 0.188, "bonds_along_the_face": 0.0, "share_with_under_four_bonds": 0.062}, "largest_force_left_ev_angstrom": 0.093, "quench_ps": 14.1, "structure_from_learned_potential": {"lattice_angstrom": [[12.272, 0.0, 0.0], [0.0, 12.272, 0.0], [0.0, 0.0, 33.366]], "sites_fractional": [["Ga", 0.0134, 0.0645, 0.4672], ["Ga", 0.2159, 0.2567, 0.4627], ["Ga", 0.0379, 0.5433, 0.4642], ["Ga", 0.2326, 0.7453, 0.4452], ["Ga", 0.5384, 0.0404, 0.4616], ["Ga", 0.7281, 0.2354, 0.4589], ["Ga", 0.5286, 0.4871, 0.4768], ["Ga", 0.7142, 0.7319, 0.4591], ["Sb", 0.119, 0.3897, 0.4129], ["Sb", 0.3754, 0.139, 0.4191], ["Sb", 0.1118, 0.8994, 0.4156], ["Sb", 0.3835, 0.6127, 0.4176], ["Sb", 0.6171, 0.3761, 0.4149], ["Sb", 0.8762, 0.137, 0.4126], ["Sb", 0.6178, 0.8812, 0.4148], ["Sb", 0.8768, 0.631, 0.4189], ["Ga", 0.0026, 0.257, 0.3667], ["Ga", 0.2549, 0.006, 0.3705], ["Ga", 0.0, 0.7567, 0.37], ["Ga", 0.2555, 0.5025, 0.368], ["Ga", 0.4952, 0.2495, 0.3681], ["Ga", 0.7535, 0.9991, 0.3688], ["Ga", 0.4952, 0.746, 0.3691], ["Ga", 0.7531, 0.5024, 0.3703], ["Sb", 0.125, 0.125, 0.3218], ["Sb", 0.375, 0.375, 0.3218], ["Sb", 0.125, 0.625, 0.3218], ["Sb", 0.375, 0.875, 0.3218], ["Sb", 0.625, 0.125, 0.3218], ["Sb", 0.875, 0.375, 0.3218], ["Sb", 0.625, 0.625, 0.3218], ["Sb", 0.875, 0.875, 0.3218], ["Ga", 0.0, 0.0, 0.2759], ["Ga", 0.25, 0.25, 0.2759], ["Ga", 0.0, 0.5, 0.2759], ["Ga", 0.25, 0.75, 0.2759], ["Ga", 0.5, 0.0, 0.2759], ["Ga", 0.75, 0.25, 0.2759], ["Ga", 0.5, 0.5, 0.2759], ["Ga", 0.75, 0.75, 0.2759], ["Sb", 0.125, 0.375, 0.2299], ["Sb", 0.375, 0.125, 0.2299], ["Sb", 0.125, 0.875, 0.2299], ["Sb", 0.375, 0.625, 0.2299], ["Sb", 0.625, 0.375, 0.2299], ["Sb", 0.875, 0.125, 0.2299], ["Sb", 0.625, 0.875, 0.2299], ["Sb", 0.875, 0.625, 0.2299], ["Ga", 0.0, 0.25, 0.1839], ["Ga", 0.25, 0.0, 0.1839], ["Ga", 0.0, 0.75, 0.1839], ["Ga", 0.25, 0.5, 0.1839], ["Ga", 0.5, 0.25, 0.1839], ["Ga", 0.75, 0.0, 0.1839], ["Ga", 0.5, 0.75, 0.1839], ["Ga", 0.75, 0.5, 0.1839], ["Sb", 0.125, 0.125, 0.1379], ["Sb", 0.375, 0.375, 0.1379], ["Sb", 0.125, 0.625, 0.1379], ["Sb", 0.375, 0.875, 0.1379], ["Sb", 0.625, 0.125, 0.1379], ["Sb", 0.875, 0.375, 0.1379], ["Sb", 0.625, 0.625, 0.1379], ["Sb", 0.875, 0.875, 0.1379], ["Ga", 0.9988, 0.0018, 0.0919], ["Ga", 0.2472, 0.2533, 0.0931], ["Ga", 0.9949, 0.5066, 0.0923], ["Ga", 0.2562, 0.7448, 0.0931], ["Ga", 0.5004, 0.9988, 0.0955], ["Ga", 0.7483, 0.2498, 0.0893], ["Ga", 0.5031, 0.4952, 0.089], ["Ga", 0.7582, 0.7441, 0.0917], ["Sb", 0.1338, 0.3921, 0.0503], ["Sb", 0.3825, 0.1265, 0.0483], ["Sb", 0.1267, 0.8671, 0.0484], ["Sb", 0.3774, 0.6257, 0.0451], ["Sb", 0.6144, 0.3593, 0.0396], ["Sb", 0.8818, 0.1267, 0.0441], ["Sb", 0.6304, 0.8792, 0.0536], ["Sb", 0.8763, 0.6215, 0.0399], ["Ga", 0.9889, 0.2909, 0.0089], ["Ga", 0.2684, 0.9867, 0.0096], ["Ga", 0.0454, 0.7133, 0.999], ["Ga", 0.2406, 0.5202, 0.9972], ["Ga", 0.5203, 0.1877, 0.9921], ["Ga", 0.7264, 0.0164, 0.0048], ["Ga", 0.5312, 0.7364, 0.0089], ["Ga", 0.7567, 0.4727, 0.997], ["O", 0.5948, 0.5982, 0.5638], ["Al", 0.6514, 0.8537, 0.939], ["O", 0.0322, 0.8143, 0.9549], ["O", 0.0482, 0.2782, 0.8205], ["O", 0.9155, 0.1857, 0.9176], ["Al", 0.9511, 0.5061, 0.5545], ["O", 0.9842, 0.6401, 0.8951], ["O", 0.935, 0.0493, 0.6222], ["O", 0.5306, 0.3547, 0.91], ["Al", 0.2435, 0.4912, 0.8495], ["O", 0.4957, 0.078, 0.8036], ["O", 0.0116, 0.7353, 0.7899], ["Al", 0.0721, 0.0946, 0.6249], ["O", 0.5356, 0.6252, 0.8234], ["Mg", 0.1741, 0.5526, 0.6167], ["Al", 0.1865, 0.592, 0.7702], ["O", 0.72, 0.0214, 0.6562], ["O", 0.3002, 0.506, 0.7524], ["Mg", 0.7838, 0.1089, 0.5247], ["O", 0.5062, 0.4234, 0.6017], ["O", 0.2909, 0.9681, 0.5463], ["Al", 0.3806, 0.878, 0.5208], ["Al", 0.4244, 0.5458, 0.729], ["Al", 0.7554, 0.8172, 0.7995], ["O", 0.6201, 0.158, 0.8719], ["O", 0.1832, 0.6693, 0.6579], ["O", 0.5273, 0.1535, 0.6456], ["O", 0.1437, 0.4516, 0.8857], ["Mg", 0.5973, 0.4271, 0.6866], ["Mg", 0.424, 0.6271, 0.5646], ["O", 0.291, 0.174, 0.5747], ["O", 0.5232, 0.5944, 0.9135], ["O", 0.7152, 0.7301, 0.9228], ["Mg", 0.1896, 0.1033, 0.5389], ["Al", 0.2679, 0.3704, 0.7679], ["O", 0.7839, 0.9821, 0.5664], ["O", 0.7253, 0.7903, 0.6778], ["O", 0.0231, 0.604, 0.5837], ["Al", 0.6266, 0.5061, 0.6024], ["O", 0.1073, 0.236, 0.619], ["Al", 0.636, 0.7308, 0.6425], ["O", 0.1782, 0.1941, 0.9008], ["O", 0.6436, 0.9067, 0.8123], ["Al", 0.9586, 0.1745, 0.8235], ["Al", 0.0141, 0.5081, 0.8757], ["Mg", 0.8042, 0.6874, 0.7167], ["Al", 0.2657, 0.9807, 0.6739], ["O", 0.9497, 0.5158, 0.8282], ["Mg", 0.0364, 0.3613, 0.7685], ["O", 0.2902, 0.7885, 0.4968], ["Al", 0.7799, 0.305, 0.6131], ["Al", 0.9222, 0.9922, 0.761], ["Mg", 0.1789, 0.3552, 0.9301], ["O", 0.186, 0.5923, 0.8217], ["Al", 0.6376, 0.621, 0.9424], ["O", 0.8367, 0.2223, 0.8435], ["Al", 0.5812, 0.138, 0.5987], ["O", 0.7638, 0.9229, 0.9624], ["O", 0.3693, 0.2736, 0.7587], ["Al", 0.3234, 0.8425, 0.8358], ["O", 0.6984, 0.7631, 0.7569], ["O", 0.6604, 0.1126, 0.4827], ["O", 0.3447, 0.3128, 0.6452], ["Al", 0.6653, 0.4043, 0.9037], ["Mg", 0.6422, 0.148, 0.6892], ["O", 0.2437, 0.3364, 0.5064], ["Mg", 0.3337, 0.7408, 0.6486], ["O", 0.0481, 0.0216, 0.9397], ["Al", 0.7945, 0.0499, 0.6143], ["Al", 0.3729, 0.0783, 0.8317], ["Mg", 0.4155, 0.086, 0.553], ["O", 0.352, 0.5881, 0.6172], ["O", 0.7445, 0.288, 0.9169], ["O", 0.1079, 0.0166, 0.5806], ["O", 0.8751, 0.369, 0.9829], ["O", 0.5227, 0.8117, 0.961], ["O", 0.6955, 0.4472, 0.8559], ["Al", 0.3431, 0.7907, 0.7449], ["O", 0.7954, 0.2724, 0.5089], ["O", 0.28, 0.899, 0.6289], ["Mg", 0.5428, 0.7333, 0.7798], ["O", 0.126, 0.6671, 0.4782], ["Mg", 0.9574, 0.9708, 0.5626], ["Al", 0.7857, 0.17, 0.8883], ["O", 0.2416, 0.1038, 0.8081], ["O", 0.6298, 0.9963, 0.7264], ["O", 0.2175, 0.7248, 0.7544], ["O", 0.3131, 0.8827, 0.7074], ["O", 0.0618, 0.8236, 0.7129], ["O", 0.4418, 0.1672, 0.9441], ["Mg", 0.4211, 0.4684, 0.9225], ["Al", 0.4991, 0.3253, 0.7553], ["O", 0.9573, 0.6281, 0.6893], ["Mg", 0.3134, 0.1009, 0.9137], ["Al", 0.8797, 0.3242, 0.9324], ["O", 0.1394, 0.6162, 0.9784], ["Mg", 0.6533, 0.9915, 0.8618], ["O", 0.4243, 0.4537, 0.5263], ["O", 0.6884, 0.1263, 0.7914], ["O", 0.1945, 0.8734, 0.8134], ["O", 0.7311, 0.1718, 0.5944], ["O", 0.2694, 0.9749, 0.9538], ["O", 0.4049, 0.8336, 0.7909], ["Al", 0.2775, 0.446, 0.5356], ["Al", 0.2488, 0.2772, 0.606], ["O", 0.4403, 0.687, 0.7332], ["Al", 0.8258, 0.4576, 0.7501], ["O", 0.2968, 0.4336, 0.9573], ["O", 0.086, 0.5116, 0.7468], ["O", 0.9337, 0.0481, 0.5129], ["O", 0.0746, 0.4492, 0.6532], ["O", 0.243, 0.4117, 0.5869], ["Al", 0.7506, 0.3935, 0.5305], ["Al", 0.0205, 0.5017, 0.6992], ["O", 0.1257, 0.0287, 0.667], ["O", 0.9136, 0.8142, 0.5641], ["O", 0.9112, 0.1318, 0.7754], ["O", 0.1449, 0.7877, 0.5641], ["O", 0.8424, 0.5902, 0.7622], ["O", 0.7328, 0.4457, 0.7129], ["Al", 0.1953, 0.7021, 0.5235], ["O", 0.0683, 0.2696, 0.9615], ["O", 0.3961, 0.1835, 0.8668], ["O", 0.1389, 0.1364, 0.485], ["Mg", 0.9946, 0.9301, 0.6766], ["Mg", 0.8336, 0.7037, 0.886], ["O", 0.6936, 0.3265, 0.6542], ["O", 0.3666, 0.5209, 0.8717], ["O", 0.2659, 0.5904, 0.5406], ["Mg", 0.1914, 0.247, 0.8423], ["Al", 0.773, 0.8373, 0.5603], ["O", 0.8125, 0.7161, 0.8301], ["O", 0.5003, 0.7847, 0.6378], ["Mg", 0.5886, 0.477, 0.8129], ["O", 0.4459, 0.7952, 0.5567], ["Al", 0.0085, 0.3461, 0.6263], ["Mg", 0.8421, 0.3927, 0.8418], ["O", 0.7118, 0.3987, 0.5819], ["O", 0.9236, 0.413, 0.8964], ["O", 0.5331, 0.005, 0.5852], ["Al", 0.4232, 0.2126, 0.6735], ["Al", 0.5042, 0.2179, 0.9003], ["O", 0.3255, 0.1121, 0.6902], ["O", 0.8043, 0.0244, 0.8795], ["O", 0.2602, 0.3738, 0.8201], ["Al", 0.9171, 0.6393, 0.8031], ["O", 0.7659, 0.2154, 0.7192], ["Al", 0.1433, 0.9145, 0.9387], ["O", 0.5181, 0.2185, 0.5607], ["O", 0.6434, 0.1171, 0.9802], ["O", 0.5811, 0.9249, 0.9028], ["Al", 0.4573, 0.6321, 0.8669], ["O", 0.1657, 0.836, 0.8965], ["Al", 0.8062, 0.3297, 0.6905], ["O", 0.4617, 0.9854, 0.504], ["Al", 0.7907, 0.2127, 0.7702], ["Al", 0.5861, 0.1872, 0.8209], ["Al", 0.6931, 0.6216, 0.5276], ["O", 0.5279, 0.2674, 0.7082], ["O", 0.0199, 0.0476, 0.8425], ["O", 0.6277, 0.6096, 0.4804], ["Mg", 0.2588, 0.1675, 0.7412], ["O", 0.6258, 0.6274, 0.9944], ["O", 0.9293, 0.3865, 0.5841], ["Mg", 0.4367, 0.8664, 0.9103], ["O", 0.5249, 0.4676, 0.7543], ["O", 0.7134, 0.4958, 0.9422], ["O", 0.7364, 0.7576, 0.5173], ["O", 0.6137, 0.4012, 0.5148], ["Al", 0.1364, 0.0017, 0.8114], ["O", 0.8656, 0.9509, 0.7157], ["O", 0.8597, 0.9232, 0.8028], ["Al", 0.9068, 0.9546, 0.8518], ["O", 0.6697, 0.8048, 0.5952], ["O", 0.6487, 0.5864, 0.6441], ["O", 0.4468, 0.4862, 0.6817], ["O", 0.9316, 0.8499, 0.8866], ["Al", 0.0619, 0.7231, 0.6761], ["O", 0.0249, 0.4812, 0.512], ["O", 0.809, 0.5296, 0.533], ["Al", 0.2091, 0.9099, 0.5843], ["Al", 0.7294, 0.9265, 0.6966], ["Al", 0.5298, 0.8618, 0.5935], ["Al", 0.3928, 0.4567, 0.6342], ["Al", 0.0462, 0.7638, 0.9014], ["Al", 0.6075, 0.0079, 0.7769], ["Al", 0.0166, 0.7454, 0.5896], ["O", 0.9302, 0.3956, 0.7185], ["Al", 0.1031, 0.8161, 0.7642], ["O", 0.8914, 0.2859, 0.6484], ["Mg", 0.9073, 0.935, 0.9384], ["O", 0.5627, 0.313, 0.8024], ["O", 0.3886, 0.7575, 0.8714], ["O", 0.8202, 0.3504, 0.7843], ["O", 0.0633, 0.9688, 0.7675], ["O", 0.1639, 0.2914, 0.7467], ["Al", 0.0546, 0.1598, 0.9271], ["O", 0.0126, 0.8083, 0.6363], ["O", 0.3525, 0.9692, 0.8654], ["Al", 0.5149, 0.3598, 0.5522]]}, "structure_after_r2scan": {"lattice_angstrom": [[12.272, 0.0, 0.0], [0.0, 12.272, 0.0], [0.0, 0.0, 33.366]], "sites_fractional": [["Ga", 0.0141, 0.0543, 0.4634], ["Ga", 0.2126, 0.2529, 0.4614], ["Ga", 0.0379, 0.5431, 0.4592], ["Ga", 0.2356, 0.7417, 0.442], ["Ga", 0.54, 0.0347, 0.4586], ["Ga", 0.7313, 0.2315, 0.4578], ["Ga", 0.5332, 0.4755, 0.4754], ["Ga", 0.7118, 0.7254, 0.4571], ["Sb", 0.1209, 0.3879, 0.4112], ["Sb", 0.3772, 0.1399, 0.4191], ["Sb", 0.1148, 0.8962, 0.4142], ["Sb", 0.3861, 0.6097, 0.4165], ["Sb", 0.6208, 0.3712, 0.414], ["Sb", 0.878, 0.1363, 0.411], ["Sb", 0.6194, 0.8764, 0.4129], ["Sb", 0.8757, 0.6317, 0.417], ["Ga", 0.0034, 0.2572, 0.3658], ["Ga", 0.2568, 0.0077, 0.37], ["Ga", 0.9998, 0.7566, 0.3689], ["Ga", 0.2567, 0.5023, 0.3671], ["Ga", 0.4953, 0.249, 0.3674], ["Ga", 0.7545, 0.9989, 0.3683], ["Ga", 0.4943, 0.7445, 0.3681], ["Ga", 0.7534, 0.5019, 0.3698], ["Sb", 0.125, 0.125, 0.3218], ["Sb", 0.375, 0.375, 0.3218], ["Sb", 0.125, 0.625, 0.3218], ["Sb", 0.375, 0.875, 0.3218], ["Sb", 0.625, 0.125, 0.3218], ["Sb", 0.875, 0.375, 0.3218], ["Sb", 0.625, 0.625, 0.3218], ["Sb", 0.875, 0.875, 0.3218], ["Ga", 0.0, 0.0, 0.2759], ["Ga", 0.25, 0.25, 0.2759], ["Ga", 0.0, 0.5, 0.2759], ["Ga", 0.25, 0.75, 0.2759], ["Ga", 0.5, 0.0, 0.2759], ["Ga", 0.75, 0.25, 0.2759], ["Ga", 0.5, 0.5, 0.2759], ["Ga", 0.75, 0.75, 0.2759], ["Sb", 0.125, 0.375, 0.2299], ["Sb", 0.375, 0.125, 0.2299], ["Sb", 0.125, 0.875, 0.2299], ["Sb", 0.375, 0.625, 0.2299], ["Sb", 0.625, 0.375, 0.2299], ["Sb", 0.875, 0.125, 0.2299], ["Sb", 0.625, 0.875, 0.2299], ["Sb", 0.875, 0.625, 0.2299], ["Ga", 0.0, 0.25, 0.1839], ["Ga", 0.25, 0.0, 0.1839], ["Ga", 0.0, 0.75, 0.1839], ["Ga", 0.25, 0.5, 0.1839], ["Ga", 0.5, 0.25, 0.1839], ["Ga", 0.75, 0.0, 0.1839], ["Ga", 0.5, 0.75, 0.1839], ["Ga", 0.75, 0.5, 0.1839], ["Sb", 0.125, 0.125, 0.1379], ["Sb", 0.375, 0.375, 0.1379], ["Sb", 0.125, 0.625, 0.1379], ["Sb", 0.375, 0.875, 0.1379], ["Sb", 0.625, 0.125, 0.1379], ["Sb", 0.875, 0.375, 0.1379], ["Sb", 0.625, 0.625, 0.1379], ["Sb", 0.875, 0.875, 0.1379], ["Ga", 0.997, 0.003, 0.0917], ["Ga", 0.2443, 0.2557, 0.0929], ["Ga", 0.9938, 0.5073, 0.092], ["Ga", 0.2574, 0.7439, 0.0929], ["Ga", 0.5003, 0.9971, 0.095], ["Ga", 0.7485, 0.2483, 0.0891], ["Ga", 0.5032, 0.4923, 0.089], ["Ga", 0.7587, 0.7439, 0.0911], ["Sb", 0.1277, 0.3903, 0.0486], ["Sb", 0.378, 0.1256, 0.0487], ["Sb", 0.1217, 0.8625, 0.0489], ["Sb", 0.374, 0.6187, 0.0443], ["Sb", 0.6139, 0.3568, 0.0393], ["Sb", 0.8767, 0.1233, 0.0423], ["Sb", 0.6255, 0.8728, 0.0517], ["Sb", 0.8725, 0.618, 0.0388], ["Ga", 0.9762, 0.2936, 0.0076], ["Ga", 0.2572, 0.9886, 0.0113], ["Ga", 0.0401, 0.7114, 0.9991], ["Ga", 0.2342, 0.5178, 0.9953], ["Ga", 0.5178, 0.1873, 0.9935], ["Ga", 0.7205, 0.0113, 0.0033], ["Ga", 0.5308, 0.7222, 0.0074], ["Ga", 0.74, 0.4805, 0.9937], ["O", 0.5915, 0.588, 0.5601], ["Al", 0.6472, 0.8431, 0.9369], ["O", 0.0237, 0.8113, 0.9548], ["O", 0.0386, 0.266, 0.8191], ["O", 0.9068, 0.1845, 0.9161], ["Al", 0.9574, 0.5018, 0.5503], ["O", 0.9831, 0.6336, 0.8936], ["O", 0.9333, 0.0401, 0.6189], ["O", 0.5229, 0.3455, 0.9064], ["Al", 0.2358, 0.4755, 0.8442], ["O", 0.4872, 0.0672, 0.8025], ["O", 0.0033, 0.7239, 0.7845], ["Al", 0.071, 0.0833, 0.6213], ["O", 0.5269, 0.6037, 0.8162], ["Mg", 0.1725, 0.5448, 0.6156], ["Al", 0.1799, 0.5775, 0.7654], ["O", 0.7203, 0.0085, 0.6538], ["O", 0.2873, 0.4869, 0.7454], ["Mg", 0.7852, 0.0976, 0.5208], ["O", 0.5046, 0.4127, 0.5964], ["O", 0.2881, 0.9597, 0.5407], ["Al", 0.3818, 0.8703, 0.517], ["Al", 0.4131, 0.522, 0.7225], ["Al", 0.7468, 0.8081, 0.7975], ["O", 0.6135, 0.1479, 0.8704], ["O", 0.1822, 0.659, 0.6561], ["O", 0.5241, 0.1359, 0.6425], ["O", 0.1364, 0.4436, 0.8815], ["Mg", 0.5825, 0.3938, 0.6886], ["Mg", 0.4243, 0.6269, 0.5643], ["O", 0.2888, 0.1621, 0.5709], ["O", 0.5162, 0.5813, 0.9073], ["O", 0.7117, 0.722, 0.9189], ["Mg", 0.1859, 0.0958, 0.5349], ["Al", 0.2447, 0.3538, 0.7615], ["O", 0.7851, 0.9711, 0.563], ["O", 0.7246, 0.7815, 0.6754], ["O", 0.0291, 0.5962, 0.5809], ["Al", 0.6235, 0.4983, 0.5998], ["O", 0.1047, 0.2256, 0.6155], ["Al", 0.6368, 0.7227, 0.6395], ["O", 0.1683, 0.1933, 0.9014], ["O", 0.6404, 0.9021, 0.8108], ["Al", 0.9518, 0.1602, 0.8224], ["Al", 0.0068, 0.5018, 0.8734], ["Mg", 0.8044, 0.6813, 0.7138], ["Al", 0.2643, 0.961, 0.6685], ["O", 0.9422, 0.509, 0.826], ["Mg", 0.0164, 0.347, 0.7667], ["O", 0.2941, 0.7784, 0.4934], ["Al", 0.76, 0.2841, 0.6133], ["Al", 0.9192, 0.9779, 0.76], ["Mg", 0.1657, 0.3544, 0.9287], ["O", 0.1873, 0.581, 0.8165], ["Al", 0.6257, 0.6176, 0.9376], ["O", 0.8286, 0.2106, 0.8408], ["Al", 0.5757, 0.1229, 0.5953], ["O", 0.7553, 0.9148, 0.9612], ["O", 0.3432, 0.2565, 0.7489], ["Al", 0.3245, 0.8224, 0.8278], ["O", 0.6926, 0.7541, 0.7543], ["O", 0.663, 0.1059, 0.4792], ["O", 0.3428, 0.2919, 0.6427], ["Al", 0.6559, 0.3975, 0.8993], ["Mg", 0.6409, 0.1353, 0.6864], ["O", 0.2308, 0.3271, 0.507], ["Mg", 0.3336, 0.7322, 0.6476], ["O", 0.0345, 0.0196, 0.9393], ["Al", 0.7924, 0.0359, 0.6114], ["Al", 0.3665, 0.0618, 0.833], ["Mg", 0.4128, 0.0762, 0.5483], ["O", 0.3512, 0.5803, 0.6148], ["O", 0.7348, 0.282, 0.9137], ["O", 0.1065, 0.0063, 0.5769], ["O", 0.8636, 0.3695, 0.9806], ["O", 0.5241, 0.7812, 0.9561], ["O", 0.6864, 0.4281, 0.8499], ["Al", 0.3392, 0.7685, 0.7382], ["O", 0.7982, 0.2623, 0.5081], ["O", 0.2792, 0.8876, 0.6227], ["Mg", 0.5379, 0.7102, 0.7724], ["O", 0.1303, 0.662, 0.4736], ["Mg", 0.9565, 0.9601, 0.5588], ["Al", 0.7796, 0.1628, 0.8867], ["O", 0.2317, 0.0884, 0.8145], ["O", 0.6275, 0.9861, 0.7245], ["O", 0.2117, 0.7096, 0.7493], ["O", 0.3149, 0.8548, 0.6982], ["O", 0.0618, 0.8167, 0.7097], ["O", 0.437, 0.1702, 0.9463], ["Mg", 0.4122, 0.4573, 0.9189], ["Al", 0.4755, 0.3008, 0.7533], ["O", 0.9566, 0.6192, 0.6864], ["Mg", 0.3029, 0.1129, 0.9201], ["Al", 0.8672, 0.3225, 0.9306], ["O", 0.1363, 0.618, 0.9771], ["Mg", 0.646, 0.9834, 0.8611], ["O", 0.4265, 0.4299, 0.5183], ["O", 0.6779, 0.1231, 0.7881], ["O", 0.1922, 0.8561, 0.8085], ["O", 0.7241, 0.1556, 0.5916], ["O", 0.2531, 0.984, 0.9556], ["O", 0.4038, 0.8124, 0.7829], ["Al", 0.2835, 0.4354, 0.5328], ["Al", 0.2484, 0.2633, 0.6031], ["O", 0.4335, 0.6626, 0.7264], ["Al", 0.8185, 0.4472, 0.7458], ["O", 0.287, 0.4317, 0.9545], ["O", 0.0761, 0.4965, 0.7443], ["O", 0.9346, 0.0364, 0.509], ["O", 0.0715, 0.4379, 0.6495], ["O", 0.2611, 0.4018, 0.5861], ["Al", 0.7596, 0.3838, 0.5317], ["Al", 0.0161, 0.49, 0.6955], ["O", 0.1249, 0.0176, 0.6636], ["O", 0.9143, 0.8029, 0.5607], ["O", 0.9058, 0.1169, 0.7742], ["O", 0.1459, 0.7775, 0.5594], ["O", 0.8344, 0.5791, 0.7586], ["O", 0.7212, 0.4265, 0.7108], ["Al", 0.1993, 0.6904, 0.5195], ["O", 0.059, 0.2684, 0.9612], ["O", 0.3896, 0.1616, 0.8702], ["O", 0.1383, 0.1284, 0.4807], ["Mg", 0.9915, 0.9206, 0.6737], ["Mg", 0.8316, 0.6938, 0.8833], ["O", 0.6797, 0.2965, 0.655], ["O", 0.3619, 0.4972, 0.8658], ["O", 0.274, 0.5796, 0.5361], ["Mg", 0.1813, 0.2331, 0.8409], ["Al", 0.7737, 0.8264, 0.5573], ["O", 0.8058, 0.7056, 0.8273], ["O", 0.5007, 0.7744, 0.6343], ["Mg", 0.575, 0.4549, 0.8082], ["O", 0.4458, 0.7881, 0.5534], ["Al", 0.0039, 0.3379, 0.6208], ["Mg", 0.8379, 0.3811, 0.839], ["O", 0.7166, 0.3905, 0.5831], ["O", 0.9149, 0.4081, 0.894], ["O", 0.5296, 0.9926, 0.5809], ["Al", 0.4196, 0.1916, 0.6705], ["Al", 0.5005, 0.2065, 0.9007], ["O", 0.3217, 0.0903, 0.6847], ["O", 0.798, 0.0161, 0.8786], ["O", 0.2452, 0.3577, 0.814], ["Al", 0.9092, 0.6296, 0.7996], ["O", 0.7691, 0.1995, 0.7165], ["Al", 0.1324, 0.9157, 0.939], ["O", 0.5177, 0.2059, 0.5571], ["O", 0.6363, 0.1117, 0.9791], ["O", 0.5741, 0.9147, 0.9018], ["Al", 0.4499, 0.6098, 0.86], ["O", 0.1572, 0.8373, 0.897], ["Al", 0.801, 0.3159, 0.6878], ["O", 0.4617, 0.978, 0.5], ["Al", 0.7884, 0.2, 0.7677], ["Al", 0.5765, 0.1763, 0.8196], ["Al", 0.6934, 0.6105, 0.525], ["O", 0.5191, 0.2403, 0.7081], ["O", 0.0123, 0.0332, 0.8412], ["O", 0.6298, 0.5999, 0.4773], ["Mg", 0.2296, 0.1599, 0.7254], ["O", 0.6247, 0.6114, 0.9908], ["O", 0.9452, 0.3792, 0.5758], ["Mg", 0.4349, 0.844, 0.9015], ["O", 0.5108, 0.4411, 0.7485], ["O", 0.7039, 0.491, 0.937], ["O", 0.7349, 0.7481, 0.5146], ["O", 0.6226, 0.3938, 0.5144], ["Al", 0.1316, 0.9846, 0.8117], ["O", 0.8635, 0.9377, 0.7142], ["O", 0.8545, 0.9108, 0.8015], ["Al", 0.8986, 0.9433, 0.8508], ["O", 0.6703, 0.7963, 0.5922], ["O", 0.6529, 0.5808, 0.6397], ["O", 0.4411, 0.4636, 0.6756], ["O", 0.9242, 0.8399, 0.8857], ["Al", 0.0613, 0.7144, 0.6736], ["O", 0.0278, 0.4836, 0.507], ["O", 0.8112, 0.5225, 0.5316], ["Al", 0.2086, 0.9005, 0.5786], ["Al", 0.7271, 0.9164, 0.695], ["Al", 0.5293, 0.8515, 0.5905], ["Al", 0.3858, 0.4408, 0.6274], ["Al", 0.0412, 0.759, 0.9023], ["Al", 0.5999, 0.0, 0.7748], ["Al", 0.0191, 0.7368, 0.5862], ["O", 0.9205, 0.3877, 0.7126], ["Al", 0.1003, 0.8042, 0.7614], ["O", 0.8815, 0.2845, 0.6423], ["Mg", 0.8984, 0.9275, 0.9374], ["O", 0.5321, 0.2968, 0.8017], ["O", 0.3813, 0.7335, 0.8641], ["O", 0.8275, 0.3386, 0.7802], ["O", 0.0606, 0.9576, 0.7664], ["O", 0.1377, 0.2772, 0.7406], ["Al", 0.044, 0.1579, 0.9274], ["O", 0.0132, 0.7988, 0.6331], ["O", 0.3601, 0.9392, 0.8584], ["Al", 0.5173, 0.3466, 0.5479]]}, "definitions": "The barrier for holes is the channel's valence edge less the insulator's, and that for electrons is the insulator's conduction edge less the channel's. By our own rule, the glass's valence edge passes over one filled level for every 20 anions, which in oxides usually puts it 0.2 to 0.7 eV under the highest, and with nitrogen can put it further. Its conduction edge passes over up to as many empty levels that are spread over fewer than ten atoms.", "run_times": ["r²SCAN and HSE06 on the channel's crystal in our DFT code (8 atoms): 64 s on 16 vCPUs (AMD EPYC).", "melt, quench and vibrations of the glass with PET-MAD, 6 runs (127 atoms): 1,155 to 2,069 s each on 4 vCPUs (AMD EPYC, Intel Xeon).", "r²SCAN relaxation of the glass in our DFT code, 6 runs (127 atoms): 81 to 301 s each on 16 vCPUs (AMD EPYC, Intel Xeon).", "levels of the glass in our DFT code, once with HSE06 and twice with dielectric-dependent PBE0, 6 runs (127 atoms): 262 to 543 s each on 16 vCPUs (Intel Xeon).", "melt and quench of the insulator on the channel with PET-MAD, 10 runs (288 atoms): 866 to 2,105 s each on 16 vCPUs (AMD EPYC, Intel Xeon).", "r²SCAN relaxation of the stack in our DFT code, 10 runs (288 atoms): 220 to 825 s each on 16 vCPUs (AMD EPYC, Intel Xeon)."]}